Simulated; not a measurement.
{"formula": "Ca4GaAl", "space_group": "F-43m", "property": "relaxed structure and formation energy", "method": {"name": "r²SCAN", "program": "dft", "known_error": "On alloys and other crystals with few anions or none in our tests, it missed measured formation enthalpies by 0.05 eV per atom and volumes by 1.5% on average. Its competing phases and elements may have used any of our builds. Put on one zero, their energies agreed within 0.13 meV per atom in nine of ten, but about one magnetic run in fifty ended in another state."}, "notes": ["A learned potential took the relaxation's first steps, and DFT finished it. No distortion of lower symmetry was looked for, except any that an order of spins or orbitals brings, so the crystal may be unstable against one.", "The hull is built from a list of measured and predicted phases of these elements, in the same method. Most of those were relaxed by a learned potential and then loosely by DFT, which in a few left the potential's cell as it was.", "The states at the Fermi level are averaged over about 0.1 eV.", "A label such as Ca1 counts that element's sites, in the structure's order.", "The formation energy is relative to fcc Ca, α-Ga and fcc Al.", "Our list of phases has no other structure of this formula, so none was compared."], "caution": "Some of these results are doubtful; see the notes after them.", "structure": {"cell": {"a": 14.351}, "sites": [["Ca", "16e", 0.1027, 0.1027, 0.1027], ["Ca", "24f", 0.3055, 0, 0], ["Ca", "24g", 0.5523, 0.25, 0.25], ["Ga", "16e", 0.8904, 0.8904, 0.8904], ["Al", "16e", 0.3196, 0.3196, 0.3196]], "relaxed_in": "r²SCAN", "before_relaxation": {"source": "a calculated one from the Alexandria database", "space_group": "F-43m", "cell": {"a": 14.345}, "sites": [["Ca", "16e", 0.1081, 0.1081, 0.1081], ["Ca", "24f", 0.3077, 0, 0], ["Ca", "24g", 0.5511, 0.25, 0.25], ["Ga", "16e", 0.8941, 0.8941, 0.8941], ["Al", "16e", 0.3205, 0.3205, 0.3205]]}}, "values": {"formation_energy_eV_per_atom": -0.277, "energy_above_hull_meV_per_atom": 39, "cohesive_energy_eV_per_atom": 2.74, "band_gap_eV": 0.0, "states_at_fermi_level_per_eV_per_atom": 0.34, "unenhanced_sommerfeld_coefficient_mJ_per_K2_per_mol_of_atoms": 0.8, "density_g_per_cm3": 2.31, "volume_Å3_per_atom": 30.79, "magnetic_order": "ferromagnetic", "kind_of_order_is_decided_in_this_method": false, "net_moment_μB_per_formula_unit": 0.98, "dimensions_of_bonding": 3, "is_polar": false, "nearest_neighbours_Å": {"Al–Al": 2.82, "Ca–Ga": 2.97, "Ca–Ca": 3.58}, "neighbours": {"Ca1": "3 Ga at 3.05 Å, 3 Al at 3.49 Å and 6 Ca (3 at 3.58 and 3 at 3.73 Å)", "Ca2": "10 Ca (2 at 3.58, 4 at 3.75 and 4 at 3.95 Å), 2 Ga at 3.58 Å and 2 Al at 3.67 Å", "Ca3": "2 Ga at 2.97 Å (148° apart), 2 Al at 3.63 Å and 6 Ca (2 at 3.73 and 4 at 3.75 Å)", "Ga": "9 Ca (3 at 2.97, 3 at 3.05 and 3 at 3.58 Å)", "Al": "3 Al at 2.82 Å and 9 Ca (3 at 3.49, 3 at 3.63 and 3 at 3.67 Å) [icosahedron]"}, "lowest_mixture_of_other_formulas": [{"formula": "Ca28Ga11", "space_group": "Imm2", "share_of_atoms": 0.591, "formation_energy_eV_per_atom": -0.362, "structure_is_from": "the Materials Project"}, {"formula": "Ca8Al3", "space_group": "P-1", "share_of_atoms": 0.214, "formation_energy_eV_per_atom": -0.185, "structure_is_from": "the Materials Project"}, {"formula": "Ca4Al5", "space_group": "P6_3/mmc", "share_of_atoms": 0.195, "formation_energy_eV_per_atom": -0.315, "structure_is_by_analogy": true}], "energy_above_that_mixture_meV_per_atom": 39}, "notes_on_the_results": {"notes": ["A rougher run with slight opposed spins ended close enough in energy to parallel spins that those may not be the lowest, so the kind of order isn't decided.", "DFT often gives a metal weak moments that the real one lacks, so this one's may not be real."]}, "run_times": {"relaxation_and_ground_state": ["The learned potential PET-MAD, first guess at the structure, which DFT may not use (24 atoms): 13 s on 4 vCPUs (AMD EPYC).", "r²SCAN single point, 2 runs (24 atoms): 36 s (4×4×4 k-mesh, light settings) and 60 s (16 k-points, spin-polarised) on 4 vCPUs (Intel Xeon).", "r²SCAN single point, 4 runs (spin-polarised, light settings): from 24 s to 73 s (both of those: 24 atoms, 4×4×4 k-mesh) on 16 vCPUs (AMD EPYC), summing to 3.2 min.", "r²SCAN relaxation, 4 runs (24 atoms): from 13 s (5×5×5 k-mesh, 2 steps) to 55 s (4×4×4 k-mesh, spin-polarised, 5 steps) on 16 vCPUs (AMD EPYC), summing to 2.0 min.", "r²SCAN single point with band energies, 3 runs (24 atoms, 5×5×5 k-mesh, spin-polarised): from 47 s (bands at 11 k-points) to 85 s (bands at 32 k-points) on 16 vCPUs (AMD EPYC), summing to 3.2 min.", "Together these used 2.4 vCPU-hours."]}}